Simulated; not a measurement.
{"series": "Nb(CH3)3Cl2* + Si* → Nb(CH3)3Cl* + SiCl* on NbSi₂(10-12)", "what_changes": "the layer that covers the face", "about": "These values are gathered from the members' own records, and the series may have further members that aren't given here. A pair of members is compared in the methods that have both. The methods disagree on it if two put it in opposite orders, each by more than any stated margin, and it's otherwise too close to tell if one is within that margin. Signs are counted likewise. A percentage is null where the mean size is within the margin. Agreement between methods doesn't show that they're right.", "quantities": [{"quantity": "the top above the reactants, in eV", "methods_and_checks": ["Plane-wave PAW DFT. rev-vdW-DF2 made the structures and vibrations, from starts that learned potentials proposed, and r²SCAN+rVV10, optB88-vdW and RPBE are single points on those structures. optB88-vdW is close kin to rev-vdW-DF2, so their agreement shows little. RPBE has no dispersion, so it binds large fragments too weakly, to the slab and to each other. A star marks what is adsorbed. Energies are electronic, with no zero-point energy unless they say so. PET-MAD ran with D3 dispersion. A covered cell keeps its whole layer, and no barrier to getting through that is counted. Against 15 barriers of small molecules on Ru, Rh, Ir and NiAl, derived from measurements (three are those of functionals that match molecular beams, one of them RPBE), the mean absolute error was 0.41 eV (46% of the mean size) in rev-vdW-DF2, 0.50 (55%) in r²SCAN+rVV10, 0.35 (39%) in optB88-vdW and 0.16 (18%) in RPBE. On average rev-vdW-DF2 put the 7 from the gas 0.56 eV (77%) too low, the 5 splittings on the surface 0.29 eV (31%) too low and the 3 recombinations 0.28 eV (22%) too high. In rev-vdW-DF2, 29 differences between them of over 0.2 eV (0.87 on average) were 58% off, and 86% had the right sign. So rev-vdW-DF2 missed our pass mark (0.2 eV and 25%, with differences under 50% off and 85% right in sign). RPBE met it. Trends between faces are barely tested. No measured case had a halogen, a precursor or a large ligand, or was on Mo or a silicide. That check is of clean faces. Among spectators only two values were checked, water's binding among O on Ru and CO's barrier to burning among O on Rh (with 0.44 of a layer, against the measured 0.5), and the mean absolute error was 0.18 eV (20% of the mean size) in rev-vdW-DF2, 0.33 (37%) in r²SCAN+rVV10, 0.18 (21%) in optB88-vdW and 0.27 (30%) in RPBE. These are too few for a pass."], "members": [{"member": "none", "rev-vdW-DF2": 0.5, "r²SCAN+rVV10": 0.46, "optB88-vdW": 0.64, "RPBE": 0.56}, {"member": "Si*, 21 in the cell, or 13.7 a nm²", "note": "Its own record lists doubts. ", "rev-vdW-DF2": 0.79, "r²SCAN+rVV10": 0.92, "optB88-vdW": 0.97, "RPBE": 0.98}], "agreement": {"margin": 0.05, "all methods but RPBE": {"on_each_member's_sign": {"agree": 2, "disagree": 0}, "on_each_pair's_order": {"agree": 1, "disagree": 0}}, "all methods": {"on_each_member's_sign": {"agree": 2, "disagree": 0}, "on_each_pair's_order": {"agree": 1, "disagree": 0}}, "r²SCAN+rVV10 against rev-vdW-DF2": {"on_each_member's_sign": {"agree": 2, "disagree": 0}, "on_each_pair's_order": {"agree": 1, "disagree": 0}, "mean_difference": 0.045, "mean_absolute_difference_as_percent_of_the_mean_size": 13.2, "mean_absolute_difference_in_changes_between_members_as_percent_of_their_mean_size": 58.6}, "optB88-vdW against rev-vdW-DF2": {"on_each_member's_sign": {"agree": 2, "disagree": 0}, "on_each_pair's_order": {"agree": 1, "disagree": 0}, "mean_difference": 0.16, "mean_absolute_difference_as_percent_of_the_mean_size": 24.8, "mean_absolute_difference_in_changes_between_members_as_percent_of_their_mean_size": 13.8}, "RPBE against rev-vdW-DF2": {"on_each_member's_sign": {"agree": 2, "disagree": 0}, "on_each_pair's_order": {"agree": 1, "disagree": 0}, "mean_difference": 0.125, "mean_absolute_difference_as_percent_of_the_mean_size": 19.4, "mean_absolute_difference_in_changes_between_members_as_percent_of_their_mean_size": 44.8}}}]}